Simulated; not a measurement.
{"material": "amorphous Sc₀.₇Si₀.₃O₁.₆₅ on InGaAs₂", "family": "amorphous insulators on silicon, germanium and other cubic channels", "design": {"channel": "InGaAs2", "host": "Sc", "guest": "Si", "share": 0.3, "nitrogen": 0}, "what": "one cell of amorphous Sc₀.₇Si₀.₃O₁.₆₅", "formula": "Sc28O66Si12", "method": "Quenched from the melt with the learned potential PET-MAD, which also gave the vibrations, and relaxed with its cell in r²SCAN (our DFT code). The gap with vibrations is from one snapshot, so its difference from the gap at rest is noisy. A gap is at Γ. It passes over one filled level for every 20 anions, and up to as many empty ones that are spread over fewer than ten atoms. Our DFT code is version 0.2.0, and VASP is version 6.6.1, in our patched build r10. PET-MAD gives forces in two ways, as the gradient of its energy and by a quicker direct prediction, which needn't agree with it. This cell was quenched with the gradient, and the glasses in the method's own check against measurements with the direct forces. The optical permittivity is from r²SCAN in VASP.", "check_against_measurements": {"summary": "This method failed its check, against internal photoemission from one group on 12 channels and photoemission from seven groups on silicon. Between channels, a change in the insulator's conduction edge over the channel's valence edge was 0.68 eV off (root mean square), where 0.5 was allowed and predicting no change gives 0.70. A change of insulator was 0.69 eV off for electrons, against 0.64, and 0.87 for holes, against 0.92. Without silica, both were about twice as far off as predicting no change. Against internal photoemission, the conduction edges of insulators other than silica lay 0.5 eV too low on silicon, on average, and 0.5 eV too high on germanium. Barriers for holes were 0.7 eV too high on average, and Al₂O₃'s and HfO₂'s on silicon 0.9 to 2.3 eV too high. Nine of the alloy channels weren't compared, SiGe among them. The channel's gap, which the barrier for electrons subtracts, is unchecked, as are the density, the permittivity and the bonds.", "properties": {}}, "caveats": ["By our own rule, a cell is partly crystallised if its cations' strongest Bragg peak is over half a perfect crystal's. Glassy ones have 0.15 to 0.4 of it, and some lie between.", "The hybrid's gaps of these glasses can miss those of real films by about 2 eV either way. Silica's is 9.9 eV against a measured 8.9 (Afanas'ev and Stesmans, 2000)."], "quench_ps": 14.4, "partly_crystallised": false, "density_g_cm3": 3.296, "optical_permittivity_zz": 3.514, "gap_ev": {"r2scan": 4.658, "hse06": 5.866, "dielectric_dependent_pbe0": 6.967, "dielectric_dependent_pbe0_with_vibrations": 6.628}, "cations": {"Sc": {"anions_around": 5.893, "median_bond_angstrom": 2.123}, "Si": {"anions_around": 4.0, "median_bond_angstrom": 1.631}}, "largest_force_left_ev_angstrom": 0.024, "structure_from_learned_potential": {"lattice_angstrom": [[11.006, 0.0, 0.0], [0.0, 11.006, 0.0], [0.0, 0.0, 11.006]], "sites_fractional": [["O", 0.4293, 0.9786, 0.5375], ["Sc", 0.6547, 0.1419, 0.4681], ["Sc", 0.8873, 0.9238, 0.4545], ["Si", 0.0107, 0.6501, 0.5583], ["Sc", 0.6125, 0.6712, 0.096], ["Sc", 0.5423, 0.9324, 0.8884], ["O", 0.4011, 0.4814, 0.5493], ["O", 0.3075, 0.458, 0.9762], ["O", 0.477, 0.9182, 0.2715], ["O", 0.5259, 0.55, 0.9429], ["O", 0.4992, 0.3292, 0.0831], ["O", 0.21, 0.842, 0.1697], ["Si", 0.6058, 0.861, 0.3291], ["Si", 0.3791, 0.579, 0.9233], ["O", 0.6452, 0.8989, 0.729], ["Si", 0.7883, 0.1083, 0.9834], ["Sc", 0.8338, 0.5403, 0.7899], ["Sc", 0.4472, 0.5907, 0.3722], ["Sc", 0.7712, 0.2691, 0.7112], ["Sc", 0.7211, 0.6386, 0.4977], ["O", 0.2019, 0.9681, 0.3948], ["O", 0.1074, 0.6878, 0.667], ["O", 0.7002, 0.2068, 0.0442], ["O", 0.8652, 0.562, 0.3524], ["O", 0.3114, 0.142, 0.1903], ["Sc", 0.1395, 0.6955, 0.0599], ["Sc", 0.3669, 0.0512, 0.3543], ["O", 0.9568, 0.8073, 0.0705], ["O", 0.6852, 0.8019, 0.218], ["Si", 0.8027, 0.4754, 0.0949], ["O", 0.6838, 0.4366, 0.7411], ["O", 0.6227, 0.503, 0.4243], ["Si", 0.0629, 0.3301, 0.6951], ["O", 0.2924, 0.6783, 0.4411], ["O", 0.9555, 0.9379, 0.8605], ["Sc", 0.517, 0.5119, 0.6927], ["O", 0.878, 0.6117, 0.6131], ["Sc", 0.2485, 0.572, 0.6035], ["Sc", 0.0333, 0.145, 0.9236], ["O", 0.5395, 0.2526, 0.5869], ["O", 0.3988, 0.1178, 0.7361], ["O", 0.9337, 0.4209, 0.1336], ["O", 0.0872, 0.3097, 0.9772], ["Sc", 0.1414, 0.0901, 0.511], ["Sc", 0.5363, 0.8263, 0.6121], ["O", 0.8575, 0.7088, 0.8615], ["O", 0.7015, 0.4166, 0.1852], ["O", 0.7143, 0.9915, 0.9357], ["O", 0.9633, 0.8988, 0.2893], ["Sc", 0.4106, 0.316, 0.4506], ["O", 0.6135, 0.2091, 0.8142], ["O", 0.6038, 0.6599, 0.6437], ["O", 0.8142, 0.3068, 0.5303], ["O", 0.7325, 0.2247, 0.3306], ["O", 0.3156, 0.2128, 0.9724], ["O", 0.9126, 0.0828, 0.0632], ["O", 0.2096, 0.9864, 0.6584], ["Sc", 0.0388, 0.495, 0.319], ["O", 0.1757, 0.4234, 0.7059], ["Sc", 0.3927, 0.823, 0.1194], ["Sc", 0.8727, 0.7292, 0.2533], ["O", 0.0857, 0.536, 0.4963], ["O", 0.0666, 0.6595, 0.2389], ["O", 0.3858, 0.4201, 0.3043], ["Sc", 0.1658, 0.7864, 0.3515], ["O", 0.5405, 0.8, 1.0], ["O", 0.4093, 0.8799, 0.7473], ["O", 0.0231, 0.7677, 0.47], ["O", 0.9599, 0.1058, 0.4425], ["O", 0.156, 0.0479, 0.0249], ["O", 0.7703, 0.4463, 0.9544], ["Sc", 0.3307, 0.3461, 0.1441], ["Si", 0.9525, 0.8005, 0.9226], ["Sc", 0.2578, 0.3321, 0.8553], ["Si", 0.9356, 0.2491, 0.4655], ["O", 0.754, 0.1055, 0.6252], ["O", 0.4374, 0.3489, 0.7846], ["O", 0.0515, 0.2714, 0.5595], ["O", 0.853, 0.1616, 0.8546], ["O", 0.3624, 0.591, 0.7739], ["O", 0.3179, 0.6899, 0.0], ["O", 0.793, 0.6202, 0.1134], ["O", 0.9565, 0.3344, 0.3512], ["O", 0.2829, 0.189, 0.4663], ["Sc", 0.0352, 0.9579, 0.1429], ["Sc", 0.5975, 0.3626, 0.9372], ["Sc", 0.085, 0.8624, 0.7243], ["Si", 0.358, 0.9922, 0.6663], ["O", 0.9421, 0.9259, 0.6319], ["O", 0.6755, 0.9712, 0.4047], ["O", 0.3952, 0.987, 0.014], ["O", 0.0635, 0.5486, 0.9861], ["O", 0.7964, 0.7762, 0.4206], ["O", 0.5611, 0.757, 0.4307], ["Sc", 0.7672, 0.4063, 0.3624], ["Sc", 0.803, 0.9836, 0.7489], ["O", 0.9332, 0.3822, 0.7423], ["O", 0.1573, 0.4217, 0.1792], ["Sc", 0.6123, 0.2447, 0.1987], ["Si", 0.4979, 0.2268, 0.7256], ["Si", 0.0652, 0.426, 0.0627], ["Si", 0.2974, 0.0911, 0.0508], ["O", 0.4686, 0.6662, 0.2049], ["O", 0.5033, 0.1844, 0.3517], ["O", 0.0967, 0.7735, 0.8925], ["O", 0.1145, 0.2116, 0.7704]]}, "structure_after_r2scan": {"lattice_angstrom": [[10.905, -0.077, 0.226], [-0.077, 11.238, 0.036], [0.226, 0.036, 10.904]], "sites_fractional": [["O", 0.4412, 0.9902, 0.534], ["Sc", 0.634, 0.1261, 0.473], ["Sc", 0.892, 0.9274, 0.45], ["Si", 0.0135, 0.6502, 0.5654], ["Sc", 0.6133, 0.6793, 0.086], ["Sc", 0.5419, 0.9366, 0.8789], ["O", 0.3894, 0.4807, 0.5359], ["O", 0.3163, 0.4607, 0.977], ["O", 0.4712, 0.9153, 0.2684], ["O", 0.5298, 0.5606, 0.9454], ["O", 0.5061, 0.3291, 0.0827], ["O", 0.2057, 0.8437, 0.1623], ["Si", 0.5983, 0.8578, 0.3243], ["Si", 0.384, 0.5825, 0.9172], ["O", 0.6556, 0.8976, 0.7179], ["Si", 0.7904, 0.1001, 0.9833], ["Sc", 0.8356, 0.5306, 0.7966], ["Sc", 0.4322, 0.5948, 0.3663], ["Sc", 0.7738, 0.268, 0.7141], ["Sc", 0.7318, 0.6382, 0.5025], ["O", 0.198, 0.9638, 0.4014], ["O", 0.1081, 0.6866, 0.6733], ["O", 0.7089, 0.1891, 0.0614], ["O", 0.8567, 0.5625, 0.3606], ["O", 0.3093, 0.1422, 0.1867], ["Sc", 0.1406, 0.6948, 0.0563], ["Sc", 0.3593, 0.0523, 0.3514], ["O", 0.9486, 0.8032, 0.0719], ["O", 0.6861, 0.8039, 0.2141], ["Si", 0.7956, 0.4733, 0.105], ["O", 0.6862, 0.4362, 0.7428], ["O", 0.6265, 0.4902, 0.4709], ["Si", 0.0658, 0.3273, 0.6939], ["O", 0.285, 0.6795, 0.4335], ["O", 0.9396, 0.9118, 0.8449], ["Sc", 0.5329, 0.4996, 0.6528], ["O", 0.8777, 0.6146, 0.6228], ["Sc", 0.2504, 0.5722, 0.6125], ["Sc", 0.0386, 0.1566, 0.9295], ["O", 0.5328, 0.2547, 0.5853], ["O", 0.4094, 0.1109, 0.7441], ["O", 0.931, 0.4277, 0.1358], ["O", 0.0907, 0.3158, 0.9834], ["Sc", 0.1288, 0.0805, 0.5218], ["Sc", 0.5447, 0.8254, 0.6047], ["O", 0.8544, 0.6882, 0.8764], ["O", 0.7005, 0.4119, 0.205], ["O", 0.7122, 0.9937, 0.9252], ["O", 0.9731, 0.8928, 0.2893], ["Sc", 0.4007, 0.3116, 0.4485], ["O", 0.6122, 0.2179, 0.8177], ["O", 0.6018, 0.6621, 0.6429], ["O", 0.8256, 0.3132, 0.5392], ["O", 0.7237, 0.2245, 0.3494], ["O", 0.318, 0.2193, 0.9677], ["O", 0.9158, 0.0669, 0.0545], ["O", 0.2169, 0.9865, 0.6645], ["Sc", 0.0356, 0.5007, 0.3233], ["O", 0.1768, 0.4229, 0.703], ["Sc", 0.3924, 0.8276, 0.1137], ["Sc", 0.8684, 0.7279, 0.2525], ["O", 0.0826, 0.5378, 0.4998], ["O", 0.0609, 0.6621, 0.2394], ["O", 0.3882, 0.4179, 0.3003], ["Sc", 0.1592, 0.7909, 0.3491], ["O", 0.5416, 0.8085, 0.9941], ["O", 0.4149, 0.8793, 0.7397], ["O", 0.0229, 0.7699, 0.4823], ["O", 0.9594, 0.111, 0.4314], ["O", 0.1584, 0.0525, 0.0191], ["O", 0.7627, 0.4417, 0.9648], ["Sc", 0.3333, 0.348, 0.1413], ["Si", 0.9464, 0.7877, 0.9232], ["Sc", 0.259, 0.3425, 0.8554], ["Si", 0.9392, 0.2496, 0.4635], ["O", 0.7469, 0.1111, 0.6233], ["O", 0.4369, 0.3521, 0.7781], ["O", 0.0527, 0.2648, 0.5605], ["O", 0.8597, 0.158, 0.8535], ["O", 0.3677, 0.5849, 0.7675], ["O", 0.3198, 0.6915, 0.9931], ["O", 0.7846, 0.6147, 0.1223], ["O", 0.9588, 0.3384, 0.3503], ["O", 0.2758, 0.1817, 0.4695], ["Sc", 0.039, 0.9502, 0.1333], ["Sc", 0.5873, 0.3801, 0.9277], ["Sc", 0.0862, 0.8623, 0.7212], ["Si", 0.3656, 0.9943, 0.6656], ["O", 0.9688, 0.9596, 0.6191], ["O", 0.6665, 0.9626, 0.4043], ["O", 0.3964, 0.9926, 0.008], ["O", 0.0706, 0.5489, 0.9828], ["O", 0.7982, 0.7808, 0.4243], ["O", 0.5544, 0.7497, 0.4233], ["Sc", 0.7638, 0.4002, 0.3817], ["Sc", 0.8066, 0.9906, 0.7421], ["O", 0.9365, 0.3779, 0.7486], ["O", 0.1576, 0.4305, 0.181], ["Sc", 0.6148, 0.2461, 0.2045], ["Si", 0.4978, 0.2283, 0.7289], ["Si", 0.0665, 0.432, 0.0661], ["Si", 0.3003, 0.0971, 0.0449], ["O", 0.4652, 0.6713, 0.1981], ["O", 0.4951, 0.1826, 0.3491], ["O", 0.0959, 0.7757, 0.8946], ["O", 0.1212, 0.2158, 0.7714]]}, "run_times": ["r²SCAN and HSE06 on the channel's crystal in our DFT code (8 atoms): 279 s on 16 vCPUs (AMD EPYC).", "melt and quench of the insulator on the channel with PET-MAD, 10 runs (251 atoms): 614 to 1,369 s each on 16 vCPUs (AMD EPYC, Intel Xeon).", "r²SCAN relaxation of the stack in our DFT code, 10 runs (251 atoms): 253 to 1,105 s each on 16 vCPUs (AMD EPYC, Intel Xeon).", "melt, quench and vibrations of the glass with PET-MAD, on its energy's gradient, 6 runs (106 atoms): 4,862 to 5,026 s each on 4 vCPUs (AMD EPYC).", "r²SCAN relaxation of the glass in our DFT code, 6 runs (106 atoms): 108 to 220 s each on 16 vCPUs (AMD EPYC, Intel Xeon).", "levels of the glass in our DFT code, once with HSE06 and twice with dielectric-dependent PBE0, 6 runs (106 atoms): 182 to 493 s each on 16 vCPUs (AMD EPYC, Intel Xeon)."]}